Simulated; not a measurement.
{"formula": "MoIr5", "space_group": "Cmmm", "property": "Mössbauer parameters", "of": {"nucleus": "193Ir"}, "method": {"name": "r²SCAN", "program": "dft", "known_error": "These runs use's own PAW data, which differ from the ground state's."}, "notes": ["Spin–orbit coupling is left out, which can move the gradients at and beside Ir. In our tests it moved some heavy elements' by next to nothing, and Bi's in Bi₂Se₃ by over half.", "Where the asymmetry is near 1, the signs and Vzz's axis say little."], "caution": "Some of these results are doubtful; see the notes after them.", "structure": {"cell": {"a": 3.859, "b": 11.534, "c": 3.874}, "sites": [["Mo", "2a", 0, 0, 0], ["Ir", "2c", 0.5, 0, 0.5], ["Ir", "4i", 0, 0.3395, 0], ["Ir", "4j", 0, 0.1659, 0.5]], "relaxed_in": "r²SCAN", "starting_structure": "a calculated one from the Alexandria database"}, "values": {"sites": {"Ir1": {"isomer_shift_mm_per_s": 0.63, "quadrupole_splitting_mm_per_s": 0.55, "Vzz_1e21_V_per_m2": 3.18, "asymmetry": 0.84, "Vzz_axis": "along a"}, "Ir2": {"isomer_shift_mm_per_s": 0.33, "quadrupole_splitting_mm_per_s": 0.53, "Vzz_1e21_V_per_m2": 3.36, "asymmetry": 0.4, "Vzz_axis": "along b"}, "Ir3": {"isomer_shift_mm_per_s": 0.25, "quadrupole_splitting_mm_per_s": 0.23, "Vzz_1e21_V_per_m2": 1.51, "asymmetry": 0.16, "Vzz_axis": "along b"}}, "mean_isomer_shift_mm_per_s": 0.36}, "ground_state": {"method": "r²SCAN", "program": "dft", "energy_above_hull_meV_per_atom": 17, "magnetic_order": "none"}, "notes_on_the_results": {"notes": ["The parameters are for atoms at rest. Velocities are for the γ ray of 73 keV. The splitting has the sign of eQVzz, for the ground level's tabulated quadrupole moment Q of +751 mb (Stone, IAEA, INDC(NDS)-0833, 2021). A site's number counts its element's sites in the structure's order.", "At Ir2, a coarser mesh of k-points changes the quadrupole splitting by 0.03 mm/s.", "By Löwdin's projections in the DFT code, Ir1's d orbitals hold 7.83 electrons, and dxy + dx²−y² − (dxz + dyz)/2 − dz² is −0.03, with z along the axis of Vzz; Ir2's d orbitals hold 7.88 electrons, and dxy + dx²−y² − (dxz + dyz)/2 − dz² is −0.01, with z along the axis of Vzz; Ir3's d orbitals hold 7.87 electrons, and dxy + dx²−y² − (dxz + dyz)/2 − dz² is 0.00, with z along the axis of Vzz. These counts move charge from anions to cations, so they compare only between sites with like neighbours, and to about 0.03 electron. A positive imbalance makes Vzz more positive, but uneven p orbitals, which aren't counted, often outweigh it.", "The isomer shift is against Ir metal, from the density at the nucleus by a straight line that is fitted to the measured shifts of 7 sites. So few sites make the known error itself unsure, and five of them are complex ions, which we calculated in salts of our own choice."]}, "run_times": {"this_property": ["r²SCAN single point with electric field gradients (6 atoms, 4,500 k-points): 91 s on 4 vCPUs (Intel Xeon).", "r²SCAN single point with electric field gradients on a coarser k-mesh as a check (6 atoms, 2,112 k-points): 47 s on 4 vCPUs (Intel Xeon).", "r²SCAN single point (6 atoms, 972 k-points): 21 s on 4 vCPUs (AMD EPYC).", "Together these used 11 vCPU-minutes."]}}